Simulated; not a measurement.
{"formula": "La2SbS", "space_group": "R-3m", "property": "orbital make-up of the electronic states", "method": {"name": "r²SCAN+rVV10, with Löwdin's projections of the states", "program": "our DFT code", "known_error": "In our tests on 61 crystals, our DFT code and VASP agreed within 0.05 eV on a centre and 1 point on a share nine times in ten, but another choice of orbitals often changes a share by 10 to 60% of itself, and typically moves a centre by 0.1 eV, or by 0.3 for an early metal's d and 0.7 for a metal's p."}, "notes": ["Our DFT code projects the states on free atoms' orbitals, made orthogonal by Löwdin's method, and our own script averages over energy, so counts and shares are approximate.", "A shell's centre is the mean energy of the middle 80% of its filled states, over all its element's atoms, and its marks are the means around their 10% and 90% points. Its count includes its share of the bonds, so a formally empty shell has one too.", "Energies are from the Fermi level, and states are counted down to −12 eV, or −17 for La 5d, Sb 5s, Sb 5p and S 3p. A shell may have gaps between its marks, so its centre is a mean and needn't be a level. Weight in a distant band can pull a mark far out, and the centre too.", "Densities of states are of both spins, and are converged to about 5%, except beside narrow peaks and in dips. Those at the Fermi level are averaged over about 0.1 eV, so beside a steep edge they take in its tail.", "The rest of the states lies in shells that aren't named, such as most elements' outer s, or in no orbital, as between the atoms. Most metals' empty p shells aren't projected on, so their neighbours' counts and shares take in part of that weight.", "The d shell of La is wide enough to take in part of the neighbours' states, so its weight in the filled states and at the Fermi level can be too high.", "The f shell of La is empty in the free atom, so its count is mixed in from other states, and its weight in the filled states and at the Fermi level depends much on the projection.", "These states are calculated without spin–orbit coupling, which would split Sb 5p."], "values": {"filled_shells": {"La 5d": {"electrons_per_atom": 2.0, "centre_eV": null, "lower_mark_eV": null, "upper_mark_eV": -0.4}, "La 4f": {"electrons_per_atom": 0.2, "centre_eV": -2.08, "lower_mark_eV": -4.7, "upper_mark_eV": -0.2}, "Sb 5s": {"electrons_per_atom": 1.5, "centre_eV": -9.09, "lower_mark_eV": -9.3, "upper_mark_eV": -8.7}, "Sb 5p": {"electrons_per_atom": 3.7, "centre_eV": -2.26, "lower_mark_eV": -3.0, "upper_mark_eV": -1.6}, "S 3p": {"electrons_per_atom": 4.6, "centre_eV": -4.46, "lower_mark_eV": -4.9, "upper_mark_eV": -3.6}}, "states_at_the_fermi_level_per_eV_per_atom": 0.45, "mean_states_per_eV_per_atom_in_ranges_from_the_fermi_level": {"−1.5 to 0 eV": 0.21, "−0.3 to 0 eV": 0.4, "0 to 0.3 eV": 0.45, "0 to 1.5 eV": 0.81}, "shares_at_the_fermi_level_percent": {"La 5d": 71, "La 4f": 14, "Sb 5p": 7, "S 3p": 3, "the rest": 6}, "states_at_the_fermi_level_per_eV_per_atom_of_its_element": {"La 5d": 0.64, "La 4f": 0.12, "Sb 5s": 0.002, "Sb 5p": 0.12, "S 3p": 0.051}}, "structure": {"cell": {"a": 4.399, "c": 21.365}, "sites": [["La", "6c", 0, 0, 0.2433], ["Sb", "3a", 0, 0, 0], ["S", "3b", 0, 0, 0.5]], "relaxed_in": "r²SCAN+rVV10", "starting_structure": "a calculated one from the Alexandria database"}, "ground_state": {"method": "r²SCAN+rVV10", "program": "our DFT code", "energy_above_hull_meV_per_atom": 39, "magnetic_order": "none"}, "notes_on_the_results": {"notes": ["Part of La 5d lies far down, among the s bands, which pull its lower mark down to −8.1 eV, and can pull its centre too, which comes out at −2.96 eV, so neither is given as a value.", "Within 1.5 eV of the Fermi level the density of states, per eV and atom and averaged over about 0.1 eV, is highest (2.02) at the upper end of that range. Within 1.5 eV of the Fermi level it is lowest (0.063) at −1.10 eV."]}, "run_times": {"this_property": ["Our DFT code, r²SCAN+rVV10 single point with density of states (4 atoms, 10×10×10 k-mesh, 18×18×18 k-mesh for the density of states): 20 s on 16 vCPUs (AMD EPYC)."]}}